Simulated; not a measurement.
{"formula": "Rb2Cu2NiCl6", "space_group": "P-1", "property": "effective masses", "method": {"name": "r²SCAN+U+rVV10 without spin–orbit coupling or phonons, as the bare bands' conductivity masses, averaged over each edge's carriers at 300 K", "program": "The DFT code and BoltzTraP2 26.3.1"}, "notes": ["A carrier's mass is the harmonic mean over directions.", "The distance to the next band is the least at one k-point, among the states within 0.1 eV of the edge.", "The moments are held in their order, which a real crystal may have lost at 300 K. Another order, even of nearly the same energy, can halve or double a heavy mass.", "Values are capped at 50 mₑ. A heavier mass is only rough, and the interpolation's noise can make it far too light.", "These masses can depend strongly on the U, and with the same U two codes differed by a quarter in one of our tests. Real carriers in such a crystal may hop as small polarons, which are left out.", "The remaining notes are on the crystal's structure and ground state.", "r²SCAN binds monovalent Cu in halides too weakly against divalent Cu and the metal, by 0.3 to 0.5 eV for each Cu atom in our tests against measurement. So it makes the real CuCl, CuBr and CuI unstable, and halides with less Cu too stable.", "In our tests on five chlorides and bromides, the gap in r²SCAN with a U was up to 1.5 eV too narrow.", "r²SCAN+U+rVV10 can choose the wrong magnetic order, or give one to a crystal that really has none."], "caution": "Some of these results are doubtful; see the notes after them.", "values": {"electron_mass_mₑ": 35, "electron_masses_by_direction_mₑ": {"at 2° from c": 12, "at 3° from the normal to the ac plane": "over 50", "normal to the bc plane": "over 50"}, "electron_density_of_states_mass_mₑ": 17, "effective_density_of_conduction_states_at_300_K_per_cm3": 1.8e+21, "distance_to_the_next_conduction_band_of_its_spin_eV": 0.03, "hole_mass_mₑ": 6.6, "hole_masses_by_direction_mₑ": {"at 3° from b": 2.8, "at 20° from [10−1]": 16, "at 15° from [1−11]": 27}, "hole_density_of_states_mass_mₑ": 7.6, "effective_density_of_valence_states_at_300_K_per_cm3": 5.3e+20, "distance_to_the_next_valence_band_of_its_spin_eV": 0.0}, "structure": {"cell": {"a": 6.341, "b": 6.892, "c": 7.055, "alpha": 61.15, "beta": 78.83, "gamma": 86.3}, "sites": [["Rb", "2i", 0.2393, 0.3576, 0.2901], ["Cu", "2i", 0.484, 0.1117, 0.7943], ["Ni", "1a", 0, 0, 0], ["Cl", "2i", 0.1701, 0.8483, 0.315], ["Cl", "2i", 0.2264, 0.3398, 0.8236], ["Cl", "2i", 0.2721, 0.8466, 0.8145]], "relaxed_in": "r²SCAN+U+rVV10 (U = 2.4 eV on Ni)", "starting_structure": "a calculated one from the Alexandria database"}, "ground_state": {"method": "r²SCAN+U+rVV10", "program": "dft", "energy_above_hull_meV_per_atom": 37, "magnetic_order": "antiferromagnetic"}, "notes_on_the_results": {"notes": ["Electrons: 12.5 mₑ at 2° from c, 220 at 3° from the normal to the ac plane and 400 normal to the bc plane, with a harmonic mean of 34.5. Their density-of-states mass, with all bands and valleys, is 17.0 mₑ. At the edge's own wavevector, the next band of its spin lies 0.06 eV higher. Among the states within 0.1 eV of the edge, that vertical distance falls to about 0.03 eV.", "The gap of these bands, 1.65 eV, is well under HSE06's, 3.15, but HSE06 can overstate the gaps of such compounds, so either may be the nearer.", "The magnetic cell is twice as large as the crystal's primitive cell. That folds the bands, so the next band can be the same one, brought from another wavevector.", "The remaining notes are on the crystal's structure and ground state.", "The crystal's relaxation began in space group C2/m with 11 atoms in the primitive cell, and didn't keep that symmetry."], "on_the_method": {"known_error": "We have no test on magnets or on bands as narrow as its electrons' and holes', whose masses depend strongly on the functional and the U, and whose real carriers often hop as small polarons."}}, "run_times": {"this_property": ["r²SCAN+U+rVV10 single point with band energies, 5 runs (22 atoms, 90 k-points, spin-polarised): from 89 s (bands at 58 k-points) to 9.3 min (bands at 310 k-points) on 16 vCPUs (Intel Xeon), summing to 21 min.", "BoltzTraP2, band interpolation and Boltzmann transport (22 atoms, 20 bands, 496 irreducible k-points): 10 s on 4 vCPUs (AMD EPYC).", "Together these used 5.7 vCPU-hours."]}}